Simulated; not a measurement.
{"formula": "CaMnF5", "space_group": "P2_1/c", "property": "orbital make-up of the electronic states", "method": {"name": "r²SCAN+U (U = 1.7 eV on Mn), with Löwdin's projections of the states", "program": "our DFT code", "known_error": "In our tests on eleven compounds of Cr to Ni, VASP's U, which acts on other orbitals than our DFT code's, gave the d states 1 to 9 points more of the valence edge, in one made the lowest empty state another band's, and moved the d states' centre up by up to 0.4 eV and the anion's p down by up to 0.6 in the five where those were compared, while another choice of orbitals often changes a share by 10 to 60% of itself."}, "notes": ["Our DFT code projects the states on free atoms' orbitals, made orthogonal by Löwdin's method, and our own script averages over energy, so counts and shares are approximate.", "A shell's centre is the mean energy of the middle 80% of its filled states, over all its element's atoms, and its marks are the means around their 10% and 90% points. Its count includes its share of the bonds, so a formally empty shell has one too.", "What a shell has below the lowest energy that is counted, as in the 2s bands of N, O and F, is left out, so its count can be short.", "Energies are from the valence-band top, and states are counted down to −12 eV. A shell may have gaps between its marks, so its centre is a mean and needn't be a level. Weight in a distant band can pull a mark far out, and the centre too.", "The U lowers the filled states of the shell that it acts on and raises the empty ones, so these figures depend on its size.", "The shares of the highest filled and the lowest empty state are means over any states that are degenerate with them. Those within 0.3 eV can differ, since a flatter band nearby can outweigh that state.", "The rest of the states lies in shells that aren't named, such as most elements' outer s, or in no orbital, as between the atoms. Most metals' empty p shells aren't projected on, so their neighbours' counts and shares take in part of that weight.", "The empty d shell of Ca is projected on for the shares, and not for the counts.", "The d shell of Ca is wide enough to take in part of the neighbours' states, so its weight in the filled states can be too high.", "The remaining notes are on the crystal's structure and ground state.", "In our tests on five chlorides and bromides, the gap in r²SCAN with a U was up to 1.5 eV too narrow. We have tested no fluoride, whose gap may be several eV too narrow.", "r²SCAN+U can choose the wrong magnetic order, or give one to a crystal that really has none."], "caution": "The crystal's structure or ground state is in some doubt; see the notes after the results.", "values": {"filled_shells": {"Mn 3d": {"electrons_per_atom": 4.7, "centre_eV": -3.49, "lower_mark_eV": -5.6, "upper_mark_eV": -0.7}, "F 2p": {"electrons_per_atom": 5.7, "centre_eV": -3.6, "lower_mark_eV": -5.3, "upper_mark_eV": -2.2}}, "shares_within_0.3_eV_of_the_valence_band_top_percent": {"Mn 3d": 57, "F 2p": 39, "Ca 3d": 1, "the rest": 4}, "shares_within_0.3_eV_of_the_conduction_band_bottom_percent": {"Mn 3d": 65, "F 2p": 30, "Ca 3d": 1, "the rest": 4}, "shares_of_the_highest_filled_state_percent": {"Mn 3d": 55, "F 2p": 41, "Ca 3d": 1, "the rest": 3}, "shares_of_the_lowest_empty_state_percent": {"Mn 3d": 66, "F 2p": 28, "Ca 3d": 1, "the rest": 5}}, "structure": {"cell": {"a": 5.425, "b": 9.94, "c": 7.934, "beta": 111.22}, "sites": [["Ca", "4e", 0.0292, 0.0196, 0.255], ["Mn", "4e", 0.3804, 0.2468, 0.5981], ["F", "4e", 0.1, 0.1205, 0.5562], ["F", "4e", 0.1361, 0.1123, 0.0034], ["F", "4e", 0.324, 0.1949, 0.3333], ["F", "4e", 0.3429, 0.6358, 0.364], ["F", "4e", 0.3874, 0.6085, 0.8075]], "relaxed_in": "r²SCAN+U (U = 1.7 eV on Mn)", "starting_structure": "a calculated one from the Alexandria database"}, "ground_state": {"method": "r²SCAN+U", "program": "our DFT code", "energy_above_hull_meV_per_atom": 0, "magnetic_order": "antiferromagnetic"}, "notes_on_the_results": {"notes": ["The remaining notes are on the crystal's structure and ground state.", "The electrons with a U may settle in several states, and this is the lowest that a search found in this cell."]}, "run_times": {"this_property": ["Our DFT code, r²SCAN+U single point with density of states, 2 runs (28 atoms, 60 k-points, 528-point k-mesh for the density of states, spin-polarised): 4.1 to 5.3 min each on 16 vCPUs (Intel Xeon).", "Of these, the runs added for the analysis of the shells (methods run: r²SCAN+U) used 84 vCPU-minutes.", "Of these, the runs added for the analysis of the band edges (methods run: r²SCAN+U) used 66 vCPU-minutes.", "A calculation may also rest on runs that weren't added for it."]}}